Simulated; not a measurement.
{"property": "capture of carriers at a defect's level", "host": "crystalline InGaZnO₄, with Ga and Zn ordered in rows", "formula": "InGaZnO4", "space_group": "P2/m", "defect": "Al on a site of Ga next to a vacancy of O", "symbol": "Al_Ga–v_O", "level": "(+1/0)", "lies_on": "site 1 of O's 4 kinds (2 Ga and 2 Zn at a mean 1.99 Å in the crystal)", "method": "Every value is calculated by DFT, and not measured, in our plane-wave PAW DFT code. Each is under its method's name: the screened hybrid HSE06; DD-r²SCAN, which is r²SCAN with a share of 1/ε∞ = 0.247 of unscreened exact exchange; the middle-range hybrid HISS; or plain r²SCAN, whose gap is too narrow. The cell has 168 sites, on r²SCAN's lattice, with one mean-value k-point and smooth cutoffs centred on 510 eV (HSE06 and HISS) and 540 eV (DD-r²SCAN and r²SCAN). Each charge's start came from a search of many sites, shapes and spins in r²SCAN and HSE06, on an earlier build. HSE06 relaxed those starts. To find two states that a downhill path joins, one charge's structure is then given the other charge and relaxed. Each method relaxed both states at those spins, and followed each along the line through the minima, with closed shells kept unpolarised. Lower electronic states were searched for at both minima's structures, and not at the other points. The points take a looser SCF tolerance than the default, which moved a test's energy by under 0.2 meV. Where the carrier leaves its orbital on the defect, the difference of the two curves is extended as a straight line. Levels have Kumagai and Oba's correction (Phys. Rev. B 89, 195205), and count from that method's own band edges. The ions beyond the cell are added, as a second vibration that a point charge displaces, to the relaxation energies, Huang–Rhys factors, light, barriers and cross-sections. Cross-sections follow Alkauskas, Yan and Van de Walle (Phys. Rev. B 90, 075202), on each method's anharmonic curves. All take HSE06's electron–phonon coupling with the bands within 26 meV of the edge, uncorrected for the cell's charge, and a point charge's Sommerfeld factor at HSE06's harmonic mean mass. That analysis is by our own code. There is no spin–orbit coupling, dispersion term, vibrational entropy or narrowing of the gap by vibrations.", "lab_check": {"result": "This kind missed most of the marks that were set before it was compared with measurements. Only its levels passed. The figures are HSE06's, mostly for Si, Ge and GaN, and no gate oxide or silicon nitride was checked.", "levels": "Passed in HSE06 and DD-r²SCAN, and missed in the other two. 55 of 57 were found, and missed by 0.13 eV on average (10% of the gap), and by up to 0.67. DD-r²SCAN's missed by 0.13, HISS's by 0.18 and r²SCAN's by 0.28. Differences within a host missed by 0.14 eV, which is 90% of their mean size, though those over 0.2 eV had the right sign in 93% of pairs. The only three in oxides (Ga₂O₃ and ZnO) were all about 0.4 eV too shallow (34 to 71% of their depth). HSE06's gaps of GaN and AlN are 8% too narrow, and the other hybrids' 5 to 16% too wide. Oxides' gaps may be further off.", "relaxation_energies": "Missed. 20 were too large by 0.17 eV on average (53% of the measured mean), as an offset and not a factor, and the other hybrids' were larger still. In GaN about 0.07 eV of that comes from how the measured ones are defined. Changes within a host were good to 28%, and those over 0.1 eV had the right sign in 96% of pairs. Ten phonon energies were 37% too low, largely as they leave out the ions beyond the cell.", "light": "Missed. All 16 energies were too low, by 0.45 eV on average (17%; DD-r²SCAN's missed by 12% and HISS's by 11%) and by up to 1.3 in ZnO, though changes over 0.2 eV within a host all had the right sign. Ten widths in GaN were within 11% on average, but their order was unreliable.", "cross_sections": "Missed badly. 30 of 44 got a value. The 16 that release under three times their relaxation energy were off by a median factor of 10, and by up to 10⁵. The other 14 were off by a median factor of about 6,000, and by up to 10¹⁰ or more, nearly all too low, as were all 7 at attractive centres.", "barriers": "Missed. The cross-sections' own had a value for only 11, which missed by 0.02 eV on average, or as much as their size. Of the 16 classical barriers on the curves, 8 were under 0.1 eV, and the rest were 0.12 to 2.3 eV. So a high barrier or a small cross-section here doesn't show that the real capture is slow."}, "known_error": "A random sample, of 69 levels of 25 defects, was repeated in HSE06 in a cell about twice as large, at one k-point. In gaps over 2 eV the levels moved by 0.3% of the gap on average, the relaxation energies by 1.5% of their mean and the barriers by 5% of theirs. In narrower gaps those were 1.3%, 7% and 27%, the last mostly in a few cases. Cross-sections typically moved under twofold, but at worst by over 10⁵ (in Ge). By the later, fuller set of those repeats, about one in nine distances between the minima, and one in seven Huang–Rhys factors, moved by 10% or more. Searching 26 crossings in all coordinates changed their barriers by about 20% of their mean, and lowered 5 by over 0.1 eV. In a small cell, VASP's HSE06 repeated 172 sums of the two relaxation energies to 0.3% of their mean in the wider gaps, and to 0.5% in the narrower. In one more it ended in another electronic state, and was 55% higher. A barrier that rests on an extended curve is rough. Searching 61 defects again, with three times the random moves, found a lower state at 7 of their 183 stable charges (4%).", "definitions": "Q is the mass-weighted distance along the straight line from the higher charge's minimum (x = 0) to the lower's (x = 1). A charge's relaxation energy is its energy at the other's structure above its own minimum. Its phonon energy is from the cell's curvature along Q about that minimum, and its Huang–Rhys factor counts the phonons in its relaxation. A barrier on the curves is the least classical energy at which the two states meet, with the carrier at its band's edge. Tunnelling or a crossing off the line can make a real activation energy far lower, and a repulsive centre's field adds to it. Marcus's is (released − λ)²/4λ, for the mean relaxation energy λ, where the two are within twofold. A capture is inverted if it releases more than the final charge's relaxation energy. Light's energies are vertical ones, between the level and that band's edge. They're given where they lie in the gap and both charges keep the carrier on the defect, and don't show that it glows. A width is at half height, for a Gaussian. It takes one vibration along the line for all those in the cell, and so is narrower than they would give wherever soft and stiff ones both take part. A cross-section is for direct capture by many phonons alone, into one final structure, and is the coefficient over √(3kT/m), with the density-of-states mass. It leaves out capture through excited or hydrogen-like states, other vibrations, Auger capture and light, so a real one can be far larger. The carrier is taken to be in its band, though many oxides trap holes by themselves. A host's atom between the sites, with an empty site beside it, has sometimes just swung aside by about 1 Å, with its bonds whole. A small v is a vacancy.", "notes_with_values_in_HSE06_unless_they_name_another_method": ["Some of these results are doubtful; see the notes after them."], "band_gap_eV": {"HSE06": 3.02, "DD-r²SCAN": 4.08, "HISS": 4.04, "r²SCAN": 1.79}, "level_above_valence_band_eV": {"HSE06": 2.17, "DD-r²SCAN": 2.86, "HISS": 2.87, "r²SCAN": 1.21}, "distance_between_the_minima_u½Å": {"HSE06": 4.7, "DD-r²SCAN": 4.89, "HISS": 5.05, "r²SCAN": 4.76}, "longest_move_of_an_atom_Å": {"HSE06": 0.28, "DD-r²SCAN": 0.3, "HISS": 0.31, "r²SCAN": 0.29}, "part_of_each_relaxation_energy_from_ions_beyond_the_cell_eV": 0.26, "states": [{"charge": 1, "net_spin_μB": 1, "structure_in_HSE06": "One Al lies on a 5-fold site of Ga, with 4 O at 1.76 to 1.80 Å. A 4-fold site of O is empty, 2.37 Å from the Al.", "relaxation_energy_eV": {"HSE06": 1.26, "DD-r²SCAN": 1.37, "HISS": 1.47, "r²SCAN": 1.11}, "phonon_energy_meV": {"HSE06": 18, "DD-r²SCAN": 19, "HISS": 19, "r²SCAN": 17}, "Huang_Rhys_factor": {"HSE06": 58.0, "DD-r²SCAN": 63.0, "HISS": 67.0, "r²SCAN": 55.0}}, {"charge": 0, "net_spin_μB": 0, "structure_in_HSE06": "One Al lies on a 5-fold site of Ga, with 4 O at 1.76 to 1.79 Å. A 4-fold site of O is empty, 2.44 Å from the Al.", "relaxation_energy_eV": {"HSE06": 1.07, "DD-r²SCAN": 1.16, "HISS": 1.25, "r²SCAN": 0.95}, "phonon_energy_meV": {"HSE06": 21, "DD-r²SCAN": 21, "HISS": 21, "r²SCAN": 20}, "Huang_Rhys_factor": {"HSE06": 43.0, "DD-r²SCAN": 47.0, "HISS": 51.0, "r²SCAN": 39.0}}], "electron_capture": {"reaction": "Al_Ga–v_O(+1) + e⁻ → Al_Ga–v_O(0)", "centre": "attractive", "energy_released_eV": {"HSE06": 0.85, "DD-r²SCAN": 1.22, "HISS": 1.17, "r²SCAN": 0.58}, "barrier_rests_on_an_extended_curve_in": "DD-r²SCAN", "barrier_on_the_curves_eV": {"HSE06": 0.02, "DD-r²SCAN": 0.0, "HISS": 0.0, "r²SCAN": 0.05}, "Marcus's_barrier_eV": {"HSE06": 0.02, "DD-r²SCAN": 0.0, "HISS": 0.01, "r²SCAN": 0.05}, "emitted_light_eV": {"DD-r²SCAN": 0.06}, "absorbed_light_that_frees_the_carrier_eV": {"HSE06": 2.12, "DD-r²SCAN": 2.59, "HISS": 2.64, "r²SCAN": 1.69}, "doubts_on_the_cross_section": "A value over 1.7e-13 cm² passes what s-wave scattering allows at 300 K, so it only shows that the capture is very fast.", "direct_multiphonon_cross_section_at_300_K_cm²": {"HSE06": 2e-12, "DD-r²SCAN": 4.1e-12, "HISS": 3.8e-12, "r²SCAN": 5.1e-13}, "its_range_among_the_hybrids_in_decades": 0.3, "in_HSE06": {"coupling_eV_per_u½Å": 0.13, "coupling_taken_at": "Al_Ga–v_O(0)", "Sommerfeld_factor_at_300_K": 6.9, "coefficient_at_300_K_cm³_per_s": 4.6e-05, "cross_section_cm²": {"150 K": 4e-12, "450 K": 1.3e-12}, "its_activation_energy_near_300_K_eV": -0.03}}, "hole_capture": {"reaction": "Al_Ga–v_O(0) + h⁺ → Al_Ga–v_O(+1)", "centre": "neutral", "energy_released_eV": {"HSE06": 2.17, "DD-r²SCAN": 2.86, "HISS": 2.87, "r²SCAN": 1.21}, "barrier_rests_on_an_extended_curve_in": "r²SCAN", "barrier_on_the_curves_eV": {"r²SCAN": 0.0}, "Marcus's_barrier_eV": {"HSE06": 0.21, "DD-r²SCAN": 0.51, "HISS": 0.42, "r²SCAN": 0.01}, "emitted_light_eV": {"HSE06": 0.9, "DD-r²SCAN": 1.5, "HISS": 1.41, "r²SCAN": 0.1}, "its_width_at_0_K_eV": {"HSE06": 0.46, "DD-r²SCAN": 0.47, "HISS": 0.48}, "absorbed_light_that_frees_the_carrier_eV": {"DD-r²SCAN": 4.02}, "doubts_on_the_cross_section": "The coupling along the line is very weak, as it is where symmetry forbids it, so other vibrations, or a band just past the edge, may carry the capture.", "direct_multiphonon_cross_section_at_300_K_cm²": {"HSE06": 8.1e-19, "DD-r²SCAN": 3.9e-22, "HISS": 3.5e-21, "r²SCAN": 1.7e-16}, "its_range_among_the_hybrids_in_decades": 3.3, "in_HSE06": {"coupling_eV_per_u½Å": 0.0014, "coupling_taken_at": "Al_Ga–v_O(+1)", "Sommerfeld_factor_at_300_K": 1.0, "coefficient_at_300_K_cm³_per_s": 6.6e-12, "cross_section_cm²": {"150 K": 2e-19, "450 K": 2.2e-18}, "its_activation_energy_near_300_K_eV": 0.06}}, "agreement_between_methods": {"the_level_lies": {"in the gap's upper half": "HSE06, DD-r²SCAN, HISS and r²SCAN"}, "the_lower_barrier_on_the_curves_is": {"the electron's": "HSE06, DD-r²SCAN and HISS", "neither, within 0.05 eV or both too high": "r²SCAN"}, "the_electron's_capture_is": {"not inverted": "HSE06, HISS and r²SCAN", "inverted": "DD-r²SCAN"}, "the_hole's_capture_is": {"inverted": "HSE06, DD-r²SCAN, HISS and r²SCAN"}, "range_of_λ_among_the_hybrids_as_percent_of_its_mean": 15}, "atoms_in_HSE06": {"orbital_that_takes_the_carrier": "By Löwdin's projections at x = 0.5 and one k-point, which can make like atoms differ, it has 30% on Ga1 (mostly p), 10% on Zn2 (mostly s), 10% on Zn1 (mostly s), 6% on O2 (mostly p) and 5% on O5 (mostly p), and 6% on the half of the atoms that is furthest from the defect.", "bonds_and_near_distances_that_change_most_Å_from_+1_to_0": ["Zn2–Ga1 3.339 → 2.860", "Zn2–Zn1 3.328 → 2.868", "Ga1–Zn1 3.332 → 2.875", "Ga1–O2 2.075 → 2.258", "Zn2–O4 2.216 → 2.350", "Zn1–O3 2.215 → 2.343", "Zn1–O6 1.988 → 2.072", "Zn2–O7 1.987 → 2.070", "Zn3–O2 2.074 → 2.000"], "shortest_distances_between_a_vacancy's_neighbours_Å": ["Zn–Zn 3.33 → 2.87 (3.30 in the perfect crystal)", "Zn–Ga 3.34 → 2.86 (3.31 in the perfect crystal)", "Ga–Zn 3.33 → 2.88 (3.31 in the perfect crystal)", "Ga–Al 3.28 → 3.24 (3.08 in the perfect crystal)", "Zn–Al 3.35 → 3.28 (3.19 in the perfect crystal)", "Zn–Al 3.35 → 3.29 (3.19 in the perfect crystal)"], "columns": "atom | place at x = 0, in Å from the defect's middle | move to x = 1, in Å | moments at x = 0 and 1, in μB | Bader charges likewise", "nearest_atoms": ["Al1 | -0.02 -0.01 1.18 | 0.01 0.01 0.07 | 0.03 0.00 | 2.56 2.56", "O1 | -0.01 -0.01 2.94 | -0.01 0.00 0.08 | 0.00 0.00 | -1.49 -1.48", "O2 | 1.43 0.83 0.57 | 0.02 0.00 0.15 | 0.06 0.00 | -1.48 -1.50", "O3 | -1.48 0.89 0.65 | 0.00 0.00 0.12 | 0.03 0.00 | -1.49 -1.49", "O4 | 0.03 -1.73 0.65 | 0.01 0.00 0.12 | 0.03 0.00 | -1.49 -1.49", "Ga1 | 1.63 0.94 -1.49 | -0.22 -0.13 -0.04 | 0.25 0.00 | 1.60 1.32", "Zn1 | -1.70 0.94 -1.56 | 0.24 -0.12 -0.02 | 0.14 0.00 | 1.20 1.06", "Zn2 | -0.04 -1.95 -1.55 | 0.02 0.28 -0.03 | 0.14 0.00 | 1.20 1.05", "O5 | 1.61 0.93 -3.41 | 0.01 0.00 -0.09 | 0.06 0.00 | -1.32 -1.33", "Zn3 | 1.65 2.84 1.04 | -0.01 -0.04 0.01 | 0.00 0.00 | 1.36 1.36", "O6 | -3.40 -0.06 -1.29 | 0.07 0.03 0.00 | 0.01 0.00 | -1.34 -1.34", "O7 | -1.75 -2.92 -1.30 | 0.06 0.07 -0.01 | 0.00 0.00 | -1.34 -1.34"]}, "curves_in_HSE06": {"columns": "x | Q in u½Å | the cell's energy in eV above its own minimum, of Al_Ga–v_O(+1) | of Al_Ga–v_O(0). Brackets mark a point that the curve leaves out, as one charge's electrons are changing their state there or before it, and a dash one that wasn't obtained.", "points": ["-2.44 | -11.48 | 2.711 | –", "-1.89 | -8.87 | 1.513 | (2.837)", "-0.89 | -4.18 | 0.486 | (1.733)", "-0.38 | -1.81 | 0.119 | (1.262)", "0.00 | 0.00 | 0.000 | 0.813", "0.25 | 1.18 | 0.058 | 0.513", "0.50 | 2.35 | 0.240 | 0.251", "0.75 | 3.53 | 0.553 | 0.068", "1.00 | 4.70 | 1.000 | 0.000", "1.37 | 6.43 | 1.903 | 0.172", "1.67 | 7.87 | (2.861) | 0.630", "1.97 | 9.28 | – | 1.439", "2.26 | 10.63 | – | 2.655"]}, "host_crystal": {"primitive_cell_Å": ["6.6346 0.0248 0.0275", "-1.6479 2.8543 0.0000", "1.6985 0.9806 8.6074"], "supercell_matrix": [[-2, -3, 1], [0, 3, -1], [-1, -3, -1]], "nearest_image_Å": 13.2, "means_over_directions_in_r²SCAN": {"optical_permittivity": 4.05, "static_permittivity": 11.9, "mean_longitudinal_optical_phonon_meV": 70}, "masses_of_one_band_and_valley_in_HSE06": {"electron": {"density_of_states": 0.25, "harmonic_mean": 0.25}, "hole": {"density_of_states": 2.1, "harmonic_mean": 1.7}}}, "notes_on_the_results": {"notes_with_values_in_HSE06_unless_they_name_another_method": ["This Al_Ga–v_O(+1) lies 0.10 eV above the lowest that was found at that charge, which lies on site 2 of O's 4 kinds (1 Ga and 3 In at a mean 2.15 Å in the crystal). The level between the two charges' lowest states, which needs a change of site, is at 2.26 eV from the valence band's edge.", "Al_Ga–v_O(+1) is never the lowest charge (a negative U), by at least 0.31 eV: +2 and 0 are equal at 2.57 eV from the valence band's edge, though their lowest states and its own aren't all on one kind of site.", "In the search for starts this pair at +1 lay above its separated parts at every Fermi level, so there it isn't bound, and would last only while they can't move."]}, "run_times": ["HSE06 relaxation and search for lower electronic states in our DFT code, 4 runs (167 atoms): 21 to 34 s each on one H200.", "HSE06 in our DFT code: both charges' relaxations, the points of both curves, and the searches for lower electronic states (167 atoms): 168 s on one H200.", "HSE06 relaxation of the perfect supercell, and band edges in the primitive cell, in our DFT code (168 atoms): 20 s on one H200.", "HSE06 electron–phonon couplings with the band edges in our DFT code (167 atoms): 131 s on one H200.", "DD-r²SCAN in our DFT code: both charges' relaxations, the points of both curves, and the searches for lower electronic states (167 atoms): 230 s on one H200.", "DD-r²SCAN relaxation of the perfect supercell, and band edges in the primitive cell, in our DFT code (168 atoms): 27 s on one H200.", "HISS in our DFT code: both charges' relaxations, the points of both curves, and the searches for lower electronic states (167 atoms): 275 s on one H200.", "HISS relaxation of the perfect supercell, and band edges in the primitive cell, in our DFT code (168 atoms): 41 s on one H200.", "r²SCAN in our DFT code: both charges' relaxations, the points of both curves, and the searches for lower electronic states (167 atoms): 647 s on 32 vCPUs (AMD EPYC).", "r²SCAN relaxation of the perfect supercell, and band edges in the primitive cell, in our DFT code (168 atoms): 18 s on 32 vCPUs (AMD EPYC)."]}